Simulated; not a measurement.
{"formula": "K2CdAu4S4", "space_group": "Ibam", "property": "infrared spectrum", "method": {"name": "r²SCAN, from the harmonic vibrations at Γ and the Born charges", "program": "dft", "known_error": "In our tests of r²SCAN on 200 measured infrared and Raman lines of 41 crystals, half of the frequencies were within 1.6% and nine in ten within 7%, soft ones worst, but no intensity was compared with a measurement."}, "notes": ["By symmetry, the optical modes are 6Ag + 7B1g + 7B2g + 7B3g, seen in Raman spectra alone; 8B1u + 10B2u + 10B3u, seen in infrared spectra alone; and 8Au, seen in neither.", "Only a few kinds of bond are examined in naming a mode's motion, so it may also stretch others.", "The lines are at their harmonic, transverse frequencies. Stability away from Γ wasn't calculated. Intensities are areas, averaged over directions and for a mole of the formula as it's written. A relative one has the largest as 100, and is null where symmetry forbids the line. Brackets give the direction of the field that is absorbed. Only the main shares of the kinetic energy are given.", "The values leave out spin–orbit coupling.", "The remaining notes are on the crystal's structure and ground state.", "The gap in r²SCAN is typically 20 to 30% too narrow, by our tests.", "With spin–orbit coupling a gap in r²SCAN is usually too narrow, so it needn't be nearer the real one than the gap without."], "caution": "Some of these results are doubtful; see the notes after them.", "values": {"infrared_active_lines": 28, "strongest_line_cm-1": 204, "its_intensity_km_per_mol": 145, "total_intensity_km_per_mol": 1127, "highest_polar_longitudinal_frequency_cm-1": 359, "lines": [{"frequency_cm-1": 26, "symmetry": "B3u (∥ a)", "relative_intensity": 1, "raman_active": false, "kinetic_energy": "Au 88%"}, {"frequency_cm-1": 26, "symmetry": "B2g", "relative_intensity": null, "raman_active": true, "kinetic_energy": "Cd 37%, Au 34%, S 17%"}, {"frequency_cm-1": 30, "symmetry": "B2u (∥ b)", "relative_intensity": 3, "raman_active": false, "kinetic_energy": "Au 77%"}, {"frequency_cm-1": 32, "symmetry": "B3g", "relative_intensity": null, "raman_active": true, "kinetic_energy": "Au 62%, Cd 22%, S 15%"}, {"frequency_cm-1": 35, "symmetry": "Au", "relative_intensity": null, "raman_active": false, "kinetic_energy": "Au 85%"}, {"frequency_cm-1": 41, "symmetry": "B2u (∥ b)", "relative_intensity": 6, "raman_active": false, "kinetic_energy": "Au 62%, Cd 24%"}, {"frequency_cm-1": 41, "symmetry": "B3u (∥ a)", "relative_intensity": 0, "raman_active": false, "kinetic_energy": "Au 78%"}, {"frequency_cm-1": 42, "symmetry": "B1u (∥ c)", "relative_intensity": 0, "raman_active": false, "kinetic_energy": "Au 96%"}, {"frequency_cm-1": 42, "symmetry": "Au", "relative_intensity": null, "raman_active": false, "kinetic_energy": "Au 99%"}, {"frequency_cm-1": 43, "symmetry": "B1u (∥ c)", "relative_intensity": 2, "raman_active": false, "kinetic_energy": "Au 91%"}, {"frequency_cm-1": 43, "symmetry": "B1g", "relative_intensity": null, "raman_active": true, "kinetic_energy": "Au 70%, Cd 16%"}, {"frequency_cm-1": 47, "symmetry": "B2u (∥ b)", "relative_intensity": 5, "raman_active": false, "kinetic_energy": "Au 86%"}, {"frequency_cm-1": 50, "symmetry": "B2g", "relative_intensity": null, "raman_active": true, "kinetic_energy": "Au 73%, S 21%"}, {"frequency_cm-1": 51, "symmetry": "Au", "relative_intensity": null, "raman_active": false, "kinetic_energy": "Au 100%"}, {"frequency_cm-1": 53, "symmetry": "B3u (∥ a)", "relative_intensity": 0, "raman_active": false, "kinetic_energy": "Au 95%"}, {"frequency_cm-1": 53, "symmetry": "B3g", "relative_intensity": null, "raman_active": true, "kinetic_energy": "Au 88%"}, {"frequency_cm-1": 53, "symmetry": "Ag", "relative_intensity": null, "raman_active": true, "kinetic_energy": "Au 91%"}, {"frequency_cm-1": 64, "symmetry": "B2g", "relative_intensity": null, "raman_active": true, "kinetic_energy": "Au 64%, Cd 31%"}, {"frequency_cm-1": 68, "symmetry": "B2u (∥ b)", "relative_intensity": 9, "raman_active": false, "kinetic_energy": "Au 67%, Cd 20%"}, {"frequency_cm-1": 72, "symmetry": "B1g", "relative_intensity": null, "raman_active": true, "kinetic_energy": "Cd 51%, Au 28%"}, {"frequency_cm-1": 75, "symmetry": "B1u (∥ c)", "relative_intensity": 16, "raman_active": false, "kinetic_energy": "Au 42%, Cd 38%"}, {"frequency_cm-1": 75, "symmetry": "B3u (∥ a)", "relative_intensity": 0, "raman_active": false, "kinetic_energy": "K 42%, Cd 33%, Au 18%"}, {"frequency_cm-1": 77, "symmetry": "B3g", "relative_intensity": null, "raman_active": true, "kinetic_energy": "K 45%, Cd 27%, Au 18%"}, {"frequency_cm-1": 78, "symmetry": "Au", "relative_intensity": null, "raman_active": false, "kinetic_energy": "Au 86%"}, {"frequency_cm-1": 82, "symmetry": "B1u (∥ c)", "relative_intensity": 10, "raman_active": false, "kinetic_energy": "Au 76%"}, {"frequency_cm-1": 82, "symmetry": "Ag", "relative_intensity": null, "raman_active": true, "kinetic_energy": "K 91%"}, {"frequency_cm-1": 84, "symmetry": "B2u (∥ b)", "relative_intensity": 1, "raman_active": false, "kinetic_energy": "Au 75%"}, {"frequency_cm-1": 85, "symmetry": "B3u (∥ a)", "relative_intensity": 32, "raman_active": false, "kinetic_energy": "Au 50%, K 31%, Cd 16%"}, {"frequency_cm-1": 92, "symmetry": "B2u (∥ b)", "relative_intensity": 26, "raman_active": false, "kinetic_energy": "K 85%"}, {"frequency_cm-1": 94, "symmetry": "Au", "relative_intensity": null, "raman_active": false, "kinetic_energy": "K 90%"}, {"frequency_cm-1": 95, "symmetry": "B3u (∥ a)", "relative_intensity": 16, "raman_active": false, "kinetic_energy": "K 47%, Au 45%"}, {"frequency_cm-1": 102, "symmetry": "B1g", "relative_intensity": null, "raman_active": true, "kinetic_energy": "K 94%"}, {"frequency_cm-1": 103, "symmetry": "B2g", "relative_intensity": null, "raman_active": true, "kinetic_energy": "K 85%"}, {"frequency_cm-1": 104, "symmetry": "B3g", "relative_intensity": null, "raman_active": true, "kinetic_energy": "K 51%, Cd 37%"}, {"frequency_cm-1": 110, "symmetry": "Ag", "relative_intensity": null, "raman_active": true, "kinetic_energy": "K 97%"}, {"frequency_cm-1": 110, "symmetry": "B3u (∥ a)", "relative_intensity": 21, "raman_active": false, "kinetic_energy": "K 64%, Cd 19%"}, {"frequency_cm-1": 112, "symmetry": "B1u (∥ c)", "relative_intensity": 79, "raman_active": false, "kinetic_energy": "K 76%, Cd 19%"}, {"frequency_cm-1": 114, "symmetry": "B2u (∥ b)", "relative_intensity": 0, "raman_active": false, "kinetic_energy": "K 82%"}, {"frequency_cm-1": 127, "symmetry": "B1g", "relative_intensity": null, "raman_active": true, "kinetic_energy": "K 88%"}, {"frequency_cm-1": 188, "symmetry": "B2g", "relative_intensity": null, "raman_active": true, "kinetic_energy": "S 80%, Cd 17%"}, {"frequency_cm-1": 204, "symmetry": "B2u (∥ b)", "relative_intensity": 100, "raman_active": false, "kinetic_energy": "S 86%"}, {"frequency_cm-1": 208, "symmetry": "B3g", "relative_intensity": null, "raman_active": true, "kinetic_energy": "S 85%"}, {"frequency_cm-1": 220, "symmetry": "Ag", "relative_intensity": null, "raman_active": true, "kinetic_energy": "S 97%"}, {"frequency_cm-1": 222, "symmetry": "B1g", "relative_intensity": null, "raman_active": true, "kinetic_energy": "S 80%, Cd 19%"}, {"frequency_cm-1": 223, "symmetry": "B3u (∥ a)", "relative_intensity": 98, "raman_active": false, "kinetic_energy": "S 88%"}, {"frequency_cm-1": 226, "symmetry": "Au", "relative_intensity": null, "raman_active": false, "kinetic_energy": "S 98%"}, {"frequency_cm-1": 226, "symmetry": "B1u (∥ c)", "relative_intensity": 38, "raman_active": false, "kinetic_energy": "S 82%, Cd 16%"}, {"frequency_cm-1": 296, "symmetry": "B2g", "relative_intensity": null, "raman_active": true, "kinetic_energy": "S 86%", "motion": "stretches Au–S"}, {"frequency_cm-1": 301, "symmetry": "B3g", "relative_intensity": null, "raman_active": true, "kinetic_energy": "S 87%", "motion": "stretches Au–S"}, {"frequency_cm-1": 309, "symmetry": "B1g", "relative_intensity": null, "raman_active": true, "kinetic_energy": "S 99%", "motion": "stretches Au–S"}, {"frequency_cm-1": 310, "symmetry": "B2u (∥ b)", "relative_intensity": 2, "raman_active": false, "kinetic_energy": "S 78%, Au 21%", "motion": "stretches Au–S"}, {"frequency_cm-1": 311, "symmetry": "Ag", "relative_intensity": null, "raman_active": true, "kinetic_energy": "S 100%", "motion": "stretches Au–S"}, {"frequency_cm-1": 312, "symmetry": "B3u (∥ a)", "relative_intensity": 60, "raman_active": false, "kinetic_energy": "S 78%, Au 22%", "motion": "stretches Au–S"}, {"frequency_cm-1": 315, "symmetry": "B1u (∥ c)", "relative_intensity": 52, "raman_active": false, "kinetic_energy": "S 89%", "motion": "stretches Au–S"}, {"frequency_cm-1": 318, "symmetry": "Au", "relative_intensity": null, "raman_active": false, "kinetic_energy": "S 89%", "motion": "stretches Au–S"}, {"frequency_cm-1": 345, "symmetry": "B3g", "relative_intensity": null, "raman_active": true, "kinetic_energy": "S 91%", "motion": "stretches Au–S"}, {"frequency_cm-1": 349, "symmetry": "B3u (∥ a)", "relative_intensity": 77, "raman_active": false, "kinetic_energy": "S 81%, Au 18%", "motion": "stretches Au–S"}, {"frequency_cm-1": 350, "symmetry": "B2g", "relative_intensity": null, "raman_active": true, "kinetic_energy": "S 92%", "motion": "stretches Au–S"}, {"frequency_cm-1": 352, "symmetry": "B1u (∥ c)", "relative_intensity": 27, "raman_active": false, "kinetic_energy": "S 90%", "motion": "stretches Au–S"}, {"frequency_cm-1": 352, "symmetry": "B2u (∥ b)", "relative_intensity": 91, "raman_active": false, "kinetic_energy": "S 82%, Au 18%", "motion": "stretches Au–S"}, {"frequency_cm-1": 353, "symmetry": "Ag", "relative_intensity": null, "raman_active": true, "kinetic_energy": "S 100%", "motion": "stretches Au–S"}, {"frequency_cm-1": 353, "symmetry": "Au", "relative_intensity": null, "raman_active": false, "kinetic_energy": "S 91%", "motion": "stretches Au–S"}, {"frequency_cm-1": 353, "symmetry": "B1g", "relative_intensity": null, "raman_active": true, "kinetic_energy": "S 100%", "motion": "stretches Au–S"}]}, "structure": {"cell": {"a": 7.027, "b": 10.628, "c": 14.737}, "sites": [["K", "8j", 0.1632, 0.152, 0], ["Cd", "4a", 0, 0, 0.25], ["Au", "8e", 0.25, 0.25, 0.25], ["Au", "8i", 0, 0.5, 0.1363], ["S", "16k", 0.2177, 0.1117, 0.3703]], "relaxed_in": "r²SCAN", "starting_structure": "a measured one from the Crystallography Open Database"}, "ground_state": {"method": "r²SCAN", "program": "dft", "energy_above_hull_meV_per_atom": 0, "magnetic_order": "none"}, "notes_on_the_results": {"notes": ["The second strongest line, at 223 cm⁻¹, is 98% as strong as the strongest, so a small error could make them change places.", "The Born charges, as means over directions and each element's atoms, are 1.39 for K, 2.09 for Cd, 0.12 for Au and −1.34 for S. A line's dipole needn't follow from the mean Born charges, since their principal values run from 1.16 to 1.73 for K, from 1.21 to 2.91 for Cd and from −0.51 to 1.14 for Au.", "The remaining notes are on the crystal's structure and ground state.", "The ground state's band edges weren't searched for again with spin–orbit coupling, so its gap with that may be too wide."]}, "run_times": {"this_property": ["r²SCAN DFPT Γ-point phonons, permittivity and Born charges with their ground state (22 atoms, 32 k-points, further k-points of its own for the field's response): 3.5 min on 16 vCPUs (Intel Xeon)."]}}